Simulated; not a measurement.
{"formula": "LaFeCo2", "space_group": "R-3m", "property": "Bader charges", "method": {"name": "r²SCAN, with Bader's analysis of the density", "program": "our DFT code", "known_error": "In our tests on over 100 crystals, our DFT code's and VASP's mean charges of an element differed by 0.01 e in the median, and by about 0.3 e at most, in perchlorates, where our DFT code's match a calculation with all the electrons."}, "notes": ["A Bader charge is not an oxidation state: in a salt it's usually smaller, and in an alloy it also counts how the atoms share the space.", "Our own script averages the atoms' charges, and gives any maximum of the density on a bond between two like atoms of a non-metal or metalloid to those atoms.", "Electrons between the atoms, as in an electride, count as an atom's unless the density has a maximum there.", "The remaining notes are on the crystal's structure and ground state.", "r²SCAN puts the magnetic metals Cr, Fe and Co too low in energy beside many of their compounds, so one that has been made can seem unstable, most of all where that element is among its competing phases.", "r²SCAN can give a metal moments that are too large, or that the real one lacks, and can choose the wrong order."], "structure": {"cell": {"a": 4.107, "c": 15.109}, "sites": [["La", "3a", 0, 0, 0], ["Fe", "3b", 0, 0, 0.5], ["Co", "6c", 0, 0, 0.1862]], "relaxed_in": "r²SCAN", "starting_structure": "a calculated one from the Alexandria database"}, "values": {"mean_charges_e": {"La": 1.38, "Fe": -0.21, "Co": -0.59}, "mean_basin_volumes_Å3": {"La": 23.9, "Fe": 16.8, "Co": 16.5}}, "ground_state": {"method": "r²SCAN", "program": "our DFT code", "energy_above_hull_meV_per_atom": 171, "magnetic_order": "antiferromagnetic"}, "run_times": {"this_property": ["Our DFT code, r²SCAN single point with Bader charges (8 atoms, 722 k-points, spin-polarised): 22 s on 16 vCPUs (Intel Xeon)."]}}